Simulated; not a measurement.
{"material": "amorphous B₀.₆Ga₀.₄O₁.₅ on monolayer MoS₂", "family": "amorphous insulators on monolayer channels", "design": {"channel": "MoS2", "host": "B", "guest": "Ga", "share": 0.4, "nitrogen": 0}, "what": "one cell of amorphous B₀.₆Ga₀.₄O₁.₅", "formula": "Ga20B30O75", "method": "Quenched from the melt with the learned potential PET-MAD, which also gave the vibrations, and relaxed with its cell in r²SCAN (our DFT code). The gap with vibrations is from one snapshot, so its difference from the gap at rest is noisy. A gap is at Γ. It passes over one filled level for every 20 anions, and up to as many empty ones that are spread over fewer than ten atoms. The optical permittivity is from r²SCAN in VASP.", "check_against_measurements": {"summary": "This method failed its check, against 20 barriers for holes by photoemission on MoS₂ and WS₂ of one or more layers. A change of insulator was 1.31 eV off (root mean square), where 0.5 was allowed and predicting no change gives 1.28. The values were 1.0 eV off, and the worst, one each of TiO₂ and ZnO, 2.5 eV. Three changes of channel on silica were 0.95 eV off, against 0.57. Six conduction edges by internal photoemission were from 0.4 eV too low to 1.4 eV too high. These figures are from before hydrogen was tethered to the anions in the melt. The channel's gap, which the barrier for electrons subtracts, is unchecked, as are the density, the permittivity and the bonds.", "properties": {}}, "caveats": ["By our own rule, a cell is partly crystallised if its cations' strongest Bragg peak is over half a perfect crystal's. Glassy ones have 0.15 to 0.4 of it, and some lie between.", "The hybrid's gaps of these glasses can miss those of real films by about 2 eV either way. Silica's is 9.9 eV against a measured 8.9 (Afanas'ev and Stesmans, 2000)."], "quench_ps": 14.7, "partly_crystallised": false, "density_g_cm3": 3.005, "optical_permittivity_zz": 2.501, "gap_ev": {"r2scan": 4.165, "hse06": 5.403, "dielectric_dependent_pbe0": 7.766, "dielectric_dependent_pbe0_with_vibrations": 7.187}, "cations": {"B": {"anions_around": 3.033, "median_bond_angstrom": 1.371}, "Ga": {"anions_around": 4.3, "median_bond_angstrom": 1.877}}, "largest_force_left_ev_angstrom": 0.062, "structure_from_learned_potential": {"lattice_angstrom": [[11.706, 0.0, 0.0], [0.0, 11.706, 0.0], [0.0, 0.0, 11.706]], "sites_fractional": [["Ga", 0.0186, 0.1113, 0.2102], ["O", 0.2712, 0.5425, 0.9604], ["O", 0.1707, 0.4821, 0.3407], ["O", 0.249, 0.0075, 0.7749], ["O", 0.4586, 0.4761, 0.9326], ["O", 0.9688, 0.6239, 0.2068], ["O", 0.7372, 0.3153, 0.6476], ["Ga", 0.5778, 0.4596, 0.4385], ["O", 0.7685, 0.6259, 0.1966], ["O", 0.6468, 0.4656, 0.7559], ["O", 0.5979, 0.8224, 0.4475], ["O", 0.189, 0.2488, 0.6815], ["O", 0.0308, 0.4058, 0.8437], ["O", 0.0763, 0.7086, 0.9225], ["B", 0.2546, 0.978, 0.5046], ["O", 0.9979, 0.8226, 0.7776], ["B", 0.4663, 0.1765, 0.7694], ["B", 0.4194, 0.2362, 0.2689], ["Ga", 0.8973, 0.9322, 0.7423], ["Ga", 0.597, 0.2141, 0.1036], ["O", 0.2329, 0.885, 0.4196], ["Ga", 0.5805, 0.6001, 0.693], ["Ga", 0.5601, 0.3745, 0.8577], ["B", 0.7185, 0.7395, 0.8213], ["Ga", 0.1018, 0.6084, 0.2822], ["Ga", 0.8389, 0.6194, 0.6379], ["B", 0.0088, 0.794, 0.8882], ["O", 0.9504, 0.8616, 0.974], ["O", 0.514, 0.8047, 0.6287], ["B", 0.2549, 0.7699, 0.4092], ["B", 0.0391, 0.3015, 0.8928], ["B", 0.5288, 0.0121, 0.9961], ["O", 0.3724, 0.849, 0.7698], ["O", 0.6685, 0.6798, 0.9055], ["Ga", 0.3688, 0.5634, 0.5018], ["Ga", 0.1037, 0.495, 0.4974], ["B", 0.9392, 0.1196, 0.8394], ["O", 0.0412, 0.629, 0.439], ["O", 0.5172, 0.5558, 0.5563], ["O", 0.2545, 0.4681, 0.5523], ["Ga", 0.4988, 0.4384, 0.0923], ["O", 0.7645, 0.9388, 0.4234], ["B", 0.6751, 0.8768, 0.3787], ["O", 0.7386, 0.5082, 0.5814], ["Ga", 0.6145, 0.7085, 0.0468], ["O", 0.524, 0.2748, 0.7498], ["B", 0.9479, 0.7215, 0.4484], ["O", 0.712, 0.6915, 0.7119], ["O", 0.494, 0.2998, 0.1947], ["O", 0.4234, 0.9496, 0.9743], ["Ga", 0.7652, 0.9427, 0.9554], ["B", 0.3921, 0.838, 0.0156], ["O", 0.5162, 0.0866, 0.0818], ["B", 0.5385, 0.0972, 0.5888], ["B", 0.1487, 0.1965, 0.0399], ["O", 0.8782, 0.9693, 0.5871], ["O", 0.6445, 0.1468, 0.5947], ["O", 0.5063, 0.0461, 0.4893], ["O", 0.7173, 0.8339, 0.0757], ["B", 0.9978, 0.4742, 0.7533], ["O", 0.6193, 0.9923, 0.9306], ["O", 0.6005, 0.3401, 0.0061], ["B", 0.7753, 0.9391, 0.5396], ["B", 0.9902, 0.2613, 0.4831], ["O", 0.5917, 0.5675, 0.1338], ["O", 0.9999, 0.8374, 0.4156], ["O", 0.4259, 0.4856, 0.375], ["O", 0.3264, 0.4521, 0.7848], ["B", 0.7136, 0.9054, 0.1695], ["B", 0.5968, 0.8467, 0.5623], ["O", 0.3129, 0.7047, 0.4807], ["O", 0.7735, 0.8424, 0.8288], ["O", 0.6601, 0.8677, 0.2641], ["O", 0.8482, 0.0441, 0.8569], ["O", 0.736, 0.2109, 0.1613], ["Ga", 0.1598, 0.7337, 0.0468], ["O", 0.2009, 0.7366, 0.3056], ["O", 0.076, 0.0219, 0.325], ["B", 0.4492, 0.7753, 0.7225], ["O", 0.3447, 0.474, 0.1402], ["Ga", 0.3058, 0.4252, 0.2935], ["O", 0.1368, 0.2741, 0.949], ["O", 0.3136, 0.2739, 0.2896], ["Ga", 0.1057, 0.8701, 0.2989], ["O", 0.5968, 0.3173, 0.4951], ["O", 0.411, 0.1624, 0.8696], ["O", 0.3092, 0.0692, 0.442], ["Ga", 0.1497, 0.1041, 0.6863], ["O", 0.4616, 0.141, 0.321], ["B", 0.4201, 0.0851, 0.4177], ["O", 0.3174, 0.9297, 0.5961], ["O", 0.4667, 0.0957, 0.6823], ["B", 0.3489, 0.4915, 0.8884], ["O", 0.187, 0.6018, 0.1294], ["O", 0.9003, 0.5331, 0.7519], ["B", 0.6577, 0.2615, 0.5767], ["O", 0.1405, 0.0164, 0.554], ["O", 0.8579, 0.6942, 0.3653], ["O", 0.6637, 0.4974, 0.3169], ["O", 0.0745, 0.842, 0.1387], ["O", 0.6868, 0.9077, 0.6089], ["O", 0.7595, 0.0097, 0.1452], ["O", 0.0947, 0.2232, 0.1388], ["O", 0.0108, 0.0736, 0.7579], ["B", 0.6761, 0.5613, 0.2242], ["B", 0.8689, 0.6473, 0.2607], ["O", 0.9039, 0.7297, 0.5601], ["B", 0.0035, 0.9103, 0.0692], ["B", 0.791, 0.1184, 0.1981], ["O", 0.078, 0.4793, 0.6659], ["B", 0.7144, 0.4275, 0.6623], ["O", 0.9662, 0.158, 0.4965], ["O", 0.4633, 0.6702, 0.7671], ["O", 0.9825, 0.0186, 0.0879], ["Ga", 0.2171, 0.3971, 0.6924], ["O", 0.2138, 0.1009, 0.0267], ["O", 0.2787, 0.8254, 0.0165], ["Ga", 0.3105, 0.0558, 0.9183], ["Ga", 0.0032, 0.9975, 0.4711], ["B", 0.2685, 0.5377, 0.0761], ["O", 0.4706, 0.7635, 0.0535], ["O", 0.0094, 0.3663, 0.471], ["B", 0.3147, 0.9303, 0.709], ["O", 0.9489, 0.2236, 0.8871], ["O", 0.877, 0.1258, 0.2721]]}, "structure_after_r2scan": {"lattice_angstrom": [[11.891, -0.279, 0.05], [-0.279, 11.721, 0.21], [0.05, 0.21, 11.581]], "sites_fractional": [["Ga", 0.9997, 0.0949, 0.2002], ["O", 0.2712, 0.5352, 0.9566], ["O", 0.1679, 0.4847, 0.338], ["O", 0.2475, 0.99, 0.7719], ["O", 0.4521, 0.464, 0.9357], ["O", 0.9671, 0.6237, 0.1987], ["O", 0.7323, 0.3197, 0.6563], ["Ga", 0.573, 0.4645, 0.4436], ["O", 0.7676, 0.6319, 0.1888], ["O", 0.6434, 0.465, 0.7648], ["O", 0.6019, 0.8201, 0.4512], ["O", 0.187, 0.2426, 0.6684], ["O", 0.0433, 0.4065, 0.8501], ["O", 0.0974, 0.7103, 0.9053], ["B", 0.2535, 0.9669, 0.5051], ["O", 0.9905, 0.8027, 0.7604], ["B", 0.4588, 0.1749, 0.7731], ["B", 0.4068, 0.2457, 0.278], ["Ga", 0.9055, 0.9252, 0.7434], ["Ga", 0.5911, 0.2283, 0.1294], ["O", 0.2318, 0.8828, 0.4134], ["Ga", 0.586, 0.6002, 0.6973], ["Ga", 0.5598, 0.3686, 0.8712], ["B", 0.7219, 0.7408, 0.8291], ["Ga", 0.0982, 0.6076, 0.2755], ["Ga", 0.8464, 0.6185, 0.649], ["B", 0.0282, 0.7909, 0.8699], ["O", 0.9898, 0.8728, 0.9459], ["O", 0.5173, 0.8129, 0.6354], ["B", 0.2552, 0.7696, 0.3994], ["B", 0.0499, 0.2957, 0.8848], ["B", 0.5285, 0.0362, 0.994], ["O", 0.3728, 0.8385, 0.7736], ["O", 0.6703, 0.6839, 0.9181], ["Ga", 0.3729, 0.5699, 0.5022], ["Ga", 0.103, 0.494, 0.4956], ["B", 0.9461, 0.1163, 0.828], ["O", 0.0378, 0.6234, 0.4335], ["O", 0.5183, 0.5626, 0.5596], ["O", 0.2543, 0.4729, 0.5498], ["Ga", 0.4932, 0.4472, 0.0968], ["O", 0.7731, 0.9326, 0.4196], ["B", 0.6815, 0.8709, 0.3784], ["O", 0.7373, 0.5152, 0.5914], ["Ga", 0.6192, 0.7214, 0.0574], ["O", 0.5308, 0.2674, 0.7643], ["B", 0.9484, 0.7153, 0.4427], ["O", 0.721, 0.6901, 0.7221], ["O", 0.4797, 0.3125, 0.2011], ["O", 0.432, 0.9591, 0.9751], ["Ga", 0.7464, 0.9614, 0.9371], ["B", 0.4027, 0.8455, 0.0185], ["O", 0.5138, 0.1045, 0.0814], ["B", 0.5327, 0.101, 0.5915], ["B", 0.1424, 0.175, 0.0239], ["O", 0.8864, 0.9611, 0.5839], ["O", 0.6387, 0.1505, 0.6011], ["O", 0.505, 0.0501, 0.4906], ["O", 0.7137, 0.8643, 0.0699], ["B", 0.0054, 0.4711, 0.7564], ["O", 0.6175, 0.0317, 0.9225], ["O", 0.6039, 0.3525, 0.0224], ["B", 0.7834, 0.9351, 0.5373], ["B", 0.9993, 0.2541, 0.4799], ["O", 0.586, 0.577, 0.142], ["O", 0.0029, 0.831, 0.4082], ["O", 0.4264, 0.4903, 0.3777], ["O", 0.3245, 0.441, 0.7847], ["B", 0.7106, 0.9244, 0.1718], ["B", 0.6017, 0.8489, 0.5652], ["O", 0.3185, 0.7062, 0.4664], ["O", 0.7729, 0.8484, 0.832], ["O", 0.6673, 0.8599, 0.2631], ["O", 0.8499, 0.0459, 0.8437], ["O", 0.7094, 0.2255, 0.2202], ["Ga", 0.1667, 0.7384, 0.0382], ["O", 0.199, 0.7383, 0.2969], ["O", 0.0739, 0.0189, 0.3156], ["B", 0.453, 0.772, 0.728], ["O", 0.3419, 0.4843, 0.1442], ["Ga", 0.3028, 0.4326, 0.2999], ["O", 0.146, 0.2568, 0.932], ["O", 0.3049, 0.2804, 0.3046], ["Ga", 0.1078, 0.8699, 0.2905], ["O", 0.5867, 0.325, 0.5111], ["O", 0.3917, 0.1598, 0.8672], ["O", 0.3088, 0.0655, 0.4488], ["Ga", 0.1572, 0.0941, 0.6807], ["O", 0.4524, 0.1499, 0.3236], ["B", 0.4175, 0.0865, 0.4221], ["O", 0.3138, 0.9121, 0.5952], ["O", 0.4553, 0.101, 0.6808], ["B", 0.3458, 0.4808, 0.8884], ["O", 0.1859, 0.6031, 0.1213], ["O", 0.9109, 0.5282, 0.758], ["B", 0.6509, 0.2669, 0.5881], ["O", 0.1422, 0.0001, 0.5549], ["O", 0.8597, 0.6891, 0.3586], ["O", 0.6645, 0.504, 0.3229], ["O", 0.0827, 0.8415, 0.1275], ["O", 0.6929, 0.9102, 0.6083], ["O", 0.7384, 0.0363, 0.1658], ["O", 0.0809, 0.2008, 0.1164], ["O", 0.0194, 0.0622, 0.7575], ["B", 0.6742, 0.5671, 0.2258], ["B", 0.8695, 0.6476, 0.2527], ["O", 0.9041, 0.7239, 0.5539], ["B", 0.0074, 0.9025, 0.0583], ["B", 0.7765, 0.1367, 0.2237], ["O", 0.0796, 0.471, 0.6635], ["B", 0.7106, 0.4304, 0.6711], ["O", 0.9845, 0.1481, 0.493], ["O", 0.4715, 0.6667, 0.7725], ["O", 0.9484, 0.9862, 0.0984], ["Ga", 0.2168, 0.3909, 0.6883], ["O", 0.1963, 0.0749, 0.0164], ["O", 0.2901, 0.8306, 0.0154], ["Ga", 0.3034, 0.038, 0.9171], ["Ga", 0.0104, 0.9874, 0.467], ["B", 0.2668, 0.5395, 0.0735], ["O", 0.4782, 0.7733, 0.0581], ["O", 0.0098, 0.3612, 0.471], ["B", 0.3127, 0.915, 0.7092], ["O", 0.9574, 0.2208, 0.8703], ["O", 0.878, 0.1439, 0.2719]]}, "run_times": ["r²SCAN and HSE06 on the channel in our DFT code, 2 runs (3 to 12 atoms): 8 to 30 s each on 16 vCPUs (AMD EPYC, Intel Xeon).", "melt, quench and vibrations of the glass with PET-MAD, 6 runs (125 atoms): 2,158 to 3,386 s each on 4 vCPUs (AMD EPYC).", "r²SCAN relaxation of the glass in our DFT code, 6 runs (125 atoms): 205 to 811 s each on 16 vCPUs (AMD EPYC, Intel Xeon).", "levels of the glass in our DFT code, once with HSE06 and twice with dielectric-dependent PBE0, 6 runs (125 atoms): 286 to 542 s each on 16 vCPUs (AMD EPYC).", "melt and quench of the film with PET-MAD, 16 runs (157 atoms): 2,192 to 3,874 s each on 4 vCPUs (AMD EPYC).", "relaxation of the sheet on the film with PET-MAD and D3, 16 runs (193 atoms): 557 to 1,065 s each on 4 vCPUs (AMD EPYC).", "r²SCAN+rVV10 relaxation of the stack in our DFT code, 16 runs (193 atoms): 68 to 177 s each on 16 vCPUs (AMD EPYC, Intel Xeon)."]}